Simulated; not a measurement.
{"material": "amorphous Ga₅₀Zn₂₇In₂₃ oxide", "nominal_atomic_percent": {"Ga": 21.14, "In": 9.73, "O": 57.72, "Zn": 11.42}, "how_its_cells_were_made": "The learned potential PET-MAD-S 1.6 cooled 6 melts of about 101 atoms (starting temperature 3300 to 3600 K) at 72 to 80 K/ps, with its pressure corrected to DFT's, to 45% of their starting temperature, and then to 300 K in a few ps. VASP, in r²SCAN+rVV10 without spin, then relaxed each glass's atoms and volume at 0 K. Springs kept the hot anions from pairing. So fast a quench leaves more disorder than a real glass has, and the composition may really crystallise or unmix.", "cell": "Number 1 of 6. One cell's values scatter about the glass's.", "atoms_in_the_cell": {"Ga": 22, "In": 10, "O": 60, "Zn": 12}, "structure": {"method": "A learned potential's quench, last relaxed in r²SCAN+rVV10 by our DFT code.", "cubic_cell_side_angstrom": 10.902, "positions_angstrom": {"Ga": [[7.38, 1.66, 10.73], [1.2, 4.55, 9.44], [3.62, 2.45, 10.14], [8.33, 6.38, 0.94], [2.99, 5.0, 1.17], [1.51, 3.03, 6.45], [8.38, 5.31, 3.85], [10.26, 1.15, 1.51], [2.96, 0.19, 5.04], [10.61, 4.4, 2.01], [7.8, 10.28, 8.74], [5.54, 6.1, 2.67], [4.39, 1.41, 7.35], [4.39, 0.84, 2.22], [0.44, 7.72, 6.98], [8.75, 5.46, 7.23], [4.92, 7.05, 0.07], [7.68, 2.42, 7.64], [2.52, 7.51, 9.21], [8.27, 10.45, 3.48], [1.02, 7.1, 0.93], [9.76, 7.65, 9.54]], "In": [[6.02, 5.6, 5.86], [10.74, 0.07, 6.88], [3.48, 8.48, 2.37], [3.24, 7.34, 5.55], [3.5, 4.39, 4.33], [6.07, 7.58, 8.34], [0.5, 9.1, 3.98], [6.17, 4.39, 10.35], [8.3, 8.47, 5.54], [9.35, 2.26, 4.79]], "O": [[5.73, 1.4, 3.33], [9.14, 6.02, 9.01], [3.53, 9.19, 4.38], [5.44, 7.77, 1.79], [9.15, 4.73, 0.92], [7.46, 6.27, 2.57], [6.84, 5.68, 7.76], [6.04, 2.13, 6.85], [3.05, 6.95, 0.77], [3.45, 1.58, 0.8], [4.52, 10.13, 1.35], [10.87, 2.05, 6.16], [9.9, 7.46, 0.6], [1.37, 8.44, 2.19], [7.62, 3.12, 9.38], [6.91, 6.35, 10.62], [4.76, 3.53, 9.13], [0.24, 8.49, 8.75], [4.6, 0.01, 6.05], [9.4, 8.92, 3.7], [8.53, 3.69, 6.6], [5.24, 7.6, 6.29], [1.17, 7.43, 5.08], [10.16, 5.38, 3.51], [6.6, 0.29, 9.83], [8.23, 3.5, 3.6], [7.85, 10.3, 1.65], [0.09, 10.56, 0.69], [4.22, 6.52, 9.18], [1.17, 5.42, 1.65], [6.37, 2.79, 0.86], [1.17, 6.36, 9.94], [4.01, 5.18, 6.18], [8.08, 0.63, 5.13], [1.53, 4.09, 4.94], [4.93, 5.27, 1.02], [2.99, 1.92, 6.18], [2.01, 4.11, 7.86], [8.76, 0.86, 8.02], [10.1, 9.05, 6.39], [9.16, 1.63, 0.12], [2.89, 0.85, 3.33], [3.29, 3.72, 2.47], [9.74, 0.79, 3.21], [5.52, 8.65, 10.1], [6.89, 9.3, 4.26], [10.68, 3.47, 9.35], [5.76, 4.64, 3.94], [10.41, 6.11, 6.69], [2.27, 7.5, 7.39], [1.27, 10.45, 5.38], [7.28, 9.06, 7.43], [2.68, 9.14, 10.01], [3.87, 6.49, 3.62], [8.63, 9.09, 9.88], [2.51, 3.91, 10.61], [0.71, 0.57, 8.64], [0.31, 2.69, 1.87], [3.81, 0.96, 9.02], [8.0, 6.3, 5.41]], "Zn": [[6.34, 9.4, 1.0], [9.13, 4.29, 9.95], [9.38, 9.5, 0.78], [5.35, 9.28, 5.28], [0.4, 5.63, 5.02], [1.03, 10.09, 9.92], [4.26, 10.28, 10.17], [2.11, 2.23, 2.19], [6.53, 3.06, 2.78], [6.2, 1.03, 5.17], [10.26, 1.61, 9.41], [3.81, 4.86, 8.08]]}}, "density": {"method": "The volume that VASP's r²SCAN+rVV10 gave after the learned potential's quench.", "known_error": "It was 4% from the measured density (root mean square) in 45 oxide glasses and dense films.", "g_per_cm3": 5.67}, "thermal_conductivity": {"method": "Calculated by the harmonic theory of Allen and Feldman, in r²SCAN+rVV10 without spin, by our plane-wave PAW DFT code. That relaxed the cell's atoms again at its volume, to 0.003 eV/Å, and found its force constants by perturbation theory, at 500 eV and Γ. They were interpolated to 4×4×4 wavevectors, with the long-ranged forces of the Born charges. A mode's diffusivity sums its couplings to the others by the heat flux, and we gave that sum's delta function a Gaussian's standard deviation of 0.98 meV, which is four spacings of the lower half of the modes. The modes have Bose–Einstein statistics, and the structure is frozen at every temperature. Anharmonicity, the long free paths of sound waves, any electrons' heat and a film's interfaces are left out.", "known_error": "It usually reads low, and it failed its check on films. For about 55 bulk oxide glasses at room temperature, it gave a median 0.8 of the measured value, and 0.65 to 1.1 for eight in ten. About a quarter of those were measured as diffusivities, which we multiplied by our own heat capacities. For 19 oxide and nitride films the median was 0.8 too, but that range was 0.5 to 1.6, and it predicted the changes between one laboratory's films no better than assuming none. In–Zn and In–Ga–Zn oxides read 0.45 to 0.75, and no oxide of Hf or Zr could be checked. Other temperatures are nearly unchecked, and the cold values can be much lower still, as Si₃N₄'s was at 100 K.", "at_300_k_w_per_m_k": 0.777, "along_x_y_and_z_at_300_k_w_per_m_k": [0.789, 0.705, 0.836], "by_temperature_w_per_m_k": {"100 K": 0.457, "150 K": 0.589, "200 K": 0.676, "250 K": 0.736, "300 K": 0.777, "400 K": 0.828, "500 K": 0.855, "600 K": 0.871}}, "dielectric_response": {"method": "Perturbation theory in r²SCAN+rVV10 by our DFT code, on a shifted 2×2×2 mesh, with the ions' part from the harmonic modes at Γ. One soft mode can dominate that part in a cell.", "known_error": "These weren't themselves checked against measurements. In 356 oxide cells both constants were a median 2% above those of a method in VASP, whose static constant erred by about 25% against measured oxides. That one was 1.6 to 1.8 times too high for five of nine films with much La or Zr, and only 0.4 to 0.6 of the four highest measured constants, those of Nb₂O₅, SrTa₂O₆, LaLuO₃ and a bismuth borate.", "electronic_dielectric_constant": 3.96, "static_dielectric_constant": 15.1, "mean_born_charges_e": {"Ga": 2.93, "In": 3.16, "O": -2.02, "Zn": 2.12}}, "run_times": ["r²SCAN+rVV10 relaxation, perturbation theory with a field and Allen–Feldman sums in our DFT code (104 atoms): 774 s on 16 vCPUs (AMD EPYC)."]}